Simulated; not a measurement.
{"formula": "La2CoRu2", "space_group": "Immm", "property": "plasma frequency and Fermi velocity", "method": {"name": "r²SCAN", "program": "The DFT code and BoltzTraP2 26.3.1", "known_error": "In our tests on 28 metals, its plasma frequencies missed the measured ones by 13% in the median and were mostly too high, most of all in the magnets Fe and FeSn, at 1.7 and 2.6 times the measured."}, "notes": ["BoltzTraP2 interpolated the bands from 2158 irreducible k-points. The sums over the Fermi surface are at 300 K, without spin–orbit coupling. The plasma frequency is Drude's, unscreened. All electrons are taken to have one mean free path λ, which isn't calculated. Correlations that make electrons heavier are left out.", "These are the figures of the magnetic order that is given, and can change much with that order.", "The remaining notes are on the crystal's structure and ground state.", "r²SCAN puts the magnetic metals Cr, Fe and Co too low in energy beside many of their compounds, so one that has been made can seem unstable, most of all where that element is among its competing phases.", "r²SCAN can give a metal moments that are too large, or that the real one lacks, and can choose the wrong order."], "values": {"plasma_frequency_eV": 3.77, "rms_fermi_velocity_1e5_m_per_s": 3.92, "resistivity_times_mean_free_path_1e-16_ohm_m2": 14.9, "lowest_plasma_frequency_eV": 3.37, "highest_plasma_frequency_eV": 4.22, "resistivity_times_mean_free_path_along_best_axis_1e-16_ohm_m2": 11.8, "resistivity_times_mean_free_path_along_worst_axis_1e-16_ohm_m2": 20.2, "spin_polarisation_of_current_percent": -12}, "structure": {"cell": {"a": 3.968, "b": 5.989, "c": 8.859}, "sites": [["La", "4i", 0, 0, 0.3025], ["Co", "2b", 0, 0.5, 0.5], ["Ru", "4g", 0, 0.2463, 0]], "relaxed_in": "r²SCAN", "starting_structure": "a calculated one from the Alexandria database"}, "ground_state": {"method": "r²SCAN", "program": "dft", "energy_above_hull_meV_per_atom": 86, "magnetic_order": "ferromagnetic"}, "notes_on_the_results": {"notes": ["The plasma frequency is 4.22 eV along a, 3.67 along b and 3.37 along c, with a root mean square of 3.77.", "The resistivity times λ is 11.8 × 10⁻¹⁶ Ω m² along a, 14.9 along b and 20.2 along c, with a harmonic mean of 14.9.", "The mean plasma frequency is 2.50 eV for the majority spin and 2.82 eV for the minority spin, which add in squares. In these sums the two spins have 0.17 and 0.57 states per eV and atom, with root-mean-square velocities of 5.42 and 3.34 × 10⁵ m/s. With one relaxation time, the current's spin polarisation is 12%, in favour of the minority spin."]}, "run_times": {"this_property": ["r²SCAN single point with band energies, 9 runs (5 atoms, 864 k-points, spin-polarised): from 15 s (bands at 136 k-points) to 26 s (bands at 911 k-points) on 16 vCPUs (AMD EPYC), summing to 3.0 min.", "BoltzTraP2, band interpolation and Boltzmann transport, 4 runs (5 atoms, 11 bands): from 9 s (136 irreducible k-points) to 32 s (2,158 irreducible k-points) on 4 vCPUs (AMD EPYC), summing to 67 s.", "Together these used 53 vCPU-minutes."]}}